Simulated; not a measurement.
{"formula": "C5H11NO2", "space_group": "Pnma", "property": "orbital make-up of the electronic states", "method": {"name": "r²SCAN+rVV10, with Löwdin's projections of the states", "program": "our DFT code", "known_error": "In our tests on 61 crystals, our DFT code and VASP agreed within 0.05 eV on a centre and 1 point on a share nine times in ten, but another choice of orbitals often changes a share by 10 to 60% of itself, and typically moves a centre by 0.1 eV, or by 0.3 for an early metal's d and 0.7 for a metal's p."}, "notes": ["Our DFT code projects the states on free atoms' orbitals, made orthogonal by Löwdin's method, and our own script averages over energy, so counts and shares are approximate.", "A shell's centre is the mean energy of the middle 80% of its filled states, over all its element's atoms, and its marks are the means around their 10% and 90% points. Its count includes its share of the bonds, so a formally empty shell has one too.", "What a shell has below the lowest energy that is counted, as in the 2s bands of N, O and F, is left out, so its count can be short.", "Energies are from the valence-band top, and states are counted down to −12 eV. A shell may have gaps between its marks, so its centre is a mean and needn't be a level. Weight in a distant band can pull a mark far out, and the centre too.", "The shares of the highest filled and the lowest empty state are means over any states that are degenerate with them. Those within 0.3 eV can differ, since a flatter band nearby can outweigh that state.", "The rest of the states lies in shells that aren't named, such as most elements' outer s, or in no orbital, as between the atoms.", "The remaining notes are on the crystal's structure and ground state.", "In a crystal of molecules, the gap in r²SCAN+rVV10 was typically 35 to 45% narrower than by G₀W₀ in our tests."], "caution": "The crystal's structure or ground state is in some doubt; see the notes after the results.", "values": {"filled_shells": {"C 2p": {"electrons_per_atom": 2.8, "centre_eV": -5.08, "lower_mark_eV": -7.9, "upper_mark_eV": -3.2}, "H 1s": {"electrons_per_atom": 0.6, "centre_eV": -5.16, "lower_mark_eV": -8.8, "upper_mark_eV": -3.6}, "O 2p": {"electrons_per_atom": 4.7, "centre_eV": -2.13, "lower_mark_eV": -5.9, "upper_mark_eV": -0.1}, "N 2p": {"electrons_per_atom": 2.4, "centre_eV": -5.97, "lower_mark_eV": -8.0, "upper_mark_eV": -3.6}}, "shares_within_0.3_eV_of_the_valence_band_top_percent": {"O 2p": 85, "C 2p": 10, "H 1s": 1, "N 2p": 1, "the rest": 3}, "shares_within_0.3_eV_of_the_conduction_band_bottom_percent": {"C 2p": 44, "O 2p": 31, "H 1s": 14, "the rest": 11}, "shares_of_the_highest_filled_state_percent": {"O 2p": 75, "C 2p": 20, "H 1s": 1, "N 2p": 1, "the rest": 3}, "shares_of_the_lowest_empty_state_percent": {"C 2p": 42, "O 2p": 31, "H 1s": 15, "the rest": 12}}, "structure": {"cell": {"a": 14.448, "b": 6.645, "c": 5.904}, "sites": [["C", "4c", 0.0795, 0.25, 0.0447], ["C", "4c", 0.2289, 0.25, 0.8602], ["C", "4c", 0.2934, 0.25, 0.654], ["C", "8d", 0.0961, 0.0661, 0.6921], ["H", "4c", 0.005, 0.25, 0.0146], ["H", "8d", 0.0208, 0.0707, 0.6836], ["H", "8d", 0.101, 0.1149, 0.1349], ["H", "8d", 0.1207, 0.5654, 0.7847], ["H", "8d", 0.1268, 0.071, 0.5245], ["H", "8d", 0.2435, 0.1168, 0.9616], ["O", "4c", 0.2608, 0.25, 0.4576], ["O", "4c", 0.3775, 0.25, 0.7094], ["N", "4c", 0.126, 0.25, 0.8184]], "relaxed_in": "r²SCAN+rVV10", "starting_structure": "a measured one from the Crystallography Open Database"}, "ground_state": {"method": "r²SCAN+rVV10", "program": "our DFT code", "energy_above_hull_meV_per_atom": 143, "magnetic_order": "none"}, "notes_on_the_results": {"notes": ["The remaining notes are on the crystal's structure and ground state.", "Its volume ends 7% smaller than in the measured structure from which it began. The calculation leaves out thermal and zero-point expansion.", "Another structure of this formula, a measured one (COD 2005161) in space group P-1, made of separate C₅H₁₁O₂N molecules whose atoms are bonded differently, lies 78 meV per atom below the crystal."]}, "run_times": {"this_property": ["Our DFT code, r²SCAN+rVV10 single point with density of states (76 atoms, 60 k-points, 360-point k-mesh for the density of states): 2.4 min on 16 vCPUs (Intel Xeon)."]}}